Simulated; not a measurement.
{"formula": "BiPCl", "space_group": "C2/m", "property": "one free layer's structure and bands, and the energy to peel it off the crystal", "method": {"name": "r²SCAN+rVV10, with HSE06 for the gap that is marked so", "program": "dft", "known_error": "In our tests its exfoliation energies lay within the wide scatter of measurements for three crystals and 35% under the one measurement for a fourth, the gaps of 11 monolayers were on average a fifth narrower than tunnelling spectra give on a substrate (which itself narrows them), and the ionisation energies of three dichalcogenides were within 0.15 eV of the usual values on a substrate, so that with the narrow gaps their affinities came out 0.4 to 0.6 eV too large, while wide-gap BN's ionisation energy was 1.5 eV too small. Those tests were all without HSE06."}, "notes": ["Here k is in the reciprocal vectors of the layer's cell.", "The layer's other figures leave out spin–orbit coupling.", "The layer was relaxed with about 14 Å of vacuum between its images, keeping its symmetry, and wasn't tested for distortions or unstable vibrations. Its cell is converged to about 0.3% by its stress, with any steps made between relaxations in fixed cells.", "The space group and the ground state are the bulk crystal's, as are the sizes of the errors in the later notes, though their warnings about the method hold for the layer too.", "The remaining notes are on the crystal's structure and ground state.", "Without spin–orbit coupling, the gap in r²SCAN+rVV10 of a compound of Pb, Bi or Po can be far wider than the real one, as it is in PbTe and Bi₂Te₃.", "With spin–orbit coupling a gap in r²SCAN+rVV10 is usually too narrow, so it needn't be nearer the real one than the gap without."], "caution": "Some of these results are doubtful; see the notes after them.", "structure": {"free_layer": {"layer_group_in_its_standard_setting": "c2/m11", "cell": {"a": 4.187, "b": 5.172, "gamma": 113.87}, "columns": ["element", "x", "y", "height_Å"], "atoms": [["Bi", 0.1965, 0.3931, -1.822], ["Bi", 0.8035, 0.6069, 1.822], ["P", 0.6101, 0.2203, -0.242], ["P", 0.3899, 0.7797, 0.242], ["Cl", 0.9029, 0.8059, -2.773], ["Cl", 0.0971, 0.1941, 2.773]], "relaxed_in": "r²SCAN+rVV10"}, "bulk_crystal": {"cell": {"a": 9.558, "b": 4.172, "c": 8.039, "beta": 96.5}, "sites": [["Bi", "4i", 0.1736, 0, 0.2716], ["P", "4i", 0.3932, 0, 0.5292], ["Cl", "4i", 0.1279, 0, 0.8466]], "relaxed_in": "r²SCAN+rVV10", "starting_structure": "a calculated one from the Alexandria database"}}, "values": {"exfoliation_energy_meV_per_Å2": 22.8, "exfoliation_energy_meV_per_atom": 76, "exfoliation_energy_from_a_better_stacking_meV_per_Å2": 27.4, "layer_band_gap_eV": 0.85, "layer_gap_is_direct": false, "layer_least_direct_gap_eV": 1.35, "layer_valence_top_at": "k = (0, 0.5)", "layer_conduction_bottom_at": "Γ", "layer_band_gap_hse06_eV": 1.19, "layer_band_gap_with_spin_orbit_eV": 0.2, "layer_ionisation_energy_eV": 5.59, "layer_electron_affinity_eV": 4.74, "layer_magnetic_order": "none", "layer_thickness_between_outermost_nuclei_Å": 5.55, "layer_strain_when_freed_percent": {"least": -1.0, "greatest": 0.4}, "layer_spacing_in_the_crystal_Å": 7.99, "shortest_contact_between_layers_Å": 3.39}, "ground_state": {"method": "r²SCAN+rVV10", "program": "dft", "energy_above_hull_meV_per_atom": 0, "magnetic_order": "none"}, "notes_on_the_results": {"notes": ["By an estimate from runs of rigid layers, the crystal would gain 4.7 meV/Å² by sliding its layers to another stacking.", "Where the edges lie is less sure than the gap, since other valleys may come close.", "In HSE06, by the DFT code, at the same positions and without spin–orbit coupling, the layer's gap is 1.19 eV, indirect by 0.44 eV. The crystal's gap in HSE06 is 1.04 eV.", "In the DFT code's r²SCAN+rVV10, the layer's gap is 0.20 eV with spin–orbit coupling and 0.85 eV without.", "The shortest contact between the crystal's layers is Bi–Cl, which may be partly a chemical bond, unlike those in the van der Waals crystals of our tests."]}, "run_times": {"this_property": ["r²SCAN+rVV10 single point, 10 runs (6 atoms): from 8 s to 21 s (both of those: 320 k-points) on 4 vCPUs, summing to 1.9 min.", "r²SCAN+rVV10 single point (6 atoms, 320 k-points): 8 s on 16 vCPUs (Intel Xeon).", "r²SCAN+rVV10 relaxation in a fixed cell, 4 runs (6 atoms, 64 k-points, cell with vacuum): from 7 s (6 steps) to 21 s (5 steps) on 16 vCPUs, summing to 48 s.", "r²SCAN+rVV10 single point with band energies, 2 runs (6 atoms, 64 k-points, bands at 96 k-points, cell with vacuum): 8 to 11 s each on 16 vCPUs.", "r²SCAN+rVV10 single point with band energies, 2 runs (6 atoms, 64 k-points, bands at 22 k-points, cell with vacuum): 15 to 31 s each on 4 vCPUs (Intel Xeon).", "HSE06 single point with band energies (6 atoms, 54 k-points, bands at 1 k-point): 14 s on 32 vCPUs (AMD EPYC).", "HSE06 single point with band energies (6 atoms, 98 k-points, bands at 5 k-points): 13 s on 16 vCPUs (AMD EPYC).", "r²SCAN+rVV10+SOC single point with band energies, 2 runs (6 atoms, 36 k-points, cell with vacuum): 8 s (bands at 12 k-points) and 10 s (with a search for the band edges over many further k-points) on 16 vCPUs (AMD EPYC).", "Together these used 46 vCPU-minutes."]}}